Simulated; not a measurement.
{"material": "amorphous Si₅₈Nb₃₀Zr₇Ti₅ oxide", "family": "optical oxide films and glasses", "design": {"base": "Si", "second": "Zr", "second_percent": 7, "third": "Ti", "third_percent": 5, "fourth": "Nb", "fourth_percent": 30}, "nominal_atomic_percent": {"Nb": 9.52, "O": 68.25, "Si": 18.41, "Ti": 1.59, "Zr": 2.22}, "method": "The learned potential PET-MAD-S 1.6 cooled 6 melts of about 101 atoms (starting temperature 3600 to 4400 K) at 80 to 96 K/ps, with its pressure corrected to DFT's, to 45% of their starting temperature, and then to 300 K in a few ps. r²SCAN+rVV10 then relaxed each glass's atoms and volume at 0 K. Springs kept the hot anions from pairing. So fast a quench leaves more disorder than a real glass has, and the composition may really crystallise or unmix. VASP then calculated the cells in r²SCAN+rVV10 at one k-point, without spin. A learned potential proposes how the ions follow a strain or a field, and directions in which it slides are pinned. That can leave one cell's modulus a fifth too high. The moduli are Voigt's averages, an upper bound. Neighbours are counted within 1.32 times the cation's usual distance to its three nearest anions, and their means are over the cations. The mean bond length averages each kind of bond's median. The formation energy is from the elements' crystals and molecules, with no correction. The electrons' responses are plain r²SCAN's. The spectrum is of independent electrons on a finer mesh, with the empty bands raised by HSE06's shift. Tauc's line is fitted where α is 30,000 to 200,000 per cm, and no gap is given where it ends well below the cells' lowest transitions. The index is at 633 nm, from ε∞ in a finite field, with that spectrum's dispersion.", "check_against_measurements": {"summary": "Against measurements on dense films and bulk glasses of oxides and oxynitrides, this method's mean error, and its root-mean-square error in a change, were: density 1% low and 5% (45 cases); Young's modulus 18% low and 21% (29 cases); index 1% high and 3% (34 cases); dielectric constant κ 3% low and 37% (76 cases); Tauc gap 13% low and 23% (31 cases, and 1 with no value). Over amorphous materials of all sorts, they were 1% high and 2% for 50 bond lengths, and 1% high and 13% for 53 coordination numbers. No formation energy or thermal conductivity was compared.", "properties": {"density": {"bar": "met", "least_change_taken_as_resolved": "12%"}, "Young's modulus": {"bar": "missed, with an error in a change of 21% (23% among films), against a bar of 11% and 64% for predicting no change", "least_change_taken_as_resolved": "26%"}, "refractive index": {"bar": "missed, with an error in a change of 4.1% among films, against a bar of 3.5% and 19% for predicting no change", "least_change_taken_as_resolved": "7%"}, "dielectric constant κ": {"bar": "missed, with an error in a change of 37% (45% among films), against a bar of 15% and 90% for predicting no change", "least_change_taken_as_resolved": "57%"}, "Tauc gap": {"bar": "missed, with an error in a change of 23%, against a bar of 9% and 39% for predicting no change", "least_change_taken_as_resolved": "26%"}, "mean bond length": {"bar": "missed, with an error in a change of 2.7% among films, against a bar of 2% and 22% for predicting no change", "least_change_taken_as_resolved": "4%"}, "mean coordination number": {"bar": "missed, with an error in a change of 13% (15% among films), against a bar of 10% and 69% for predicting no change", "least_change_taken_as_resolved": "17%"}}}, "density_g_per_cm3": {"mean": 3.206, "standard_error": 0.057, "cells": 6}, "youngs_modulus_gpa": {"mean": 67.474, "standard_error": 3.179, "cells": 5}, "refractive_index": {"mean": 1.755, "standard_error": 0.022, "cells": 4}, "static_dielectric_constant": {"mean": 8.191, "standard_error": 0.471, "cells": 4}, "tauc_gap_ev": {"mean": 4.638, "standard_error": 0.08, "cells": 4}, "mean_coordination": {"mean": 4.557, "standard_error": 0.033, "cells": 6}, "mean_bond_length_angstrom": {"mean": 1.78, "standard_error": 0.005, "cells": 6}, "formation_energy_ev_per_atom": {"mean": -2.963, "standard_error": 0.007, "cells": 6}, "neighbours": {"Nb": {"O": {"number": 5.19, "median_distance_angstrom": 1.928}}, "O": {"Nb": {"number": 0.729, "median_distance_angstrom": 1.928}, "Si": {"number": 1.077, "median_distance_angstrom": 1.62}, "Ti": {"number": 0.128, "median_distance_angstrom": 1.877}, "Zr": {"number": 0.184, "median_distance_angstrom": 2.061}}, "Si": {"O": {"number": 4.009, "median_distance_angstrom": 1.62}}, "Ti": {"O": {"number": 5.3, "median_distance_angstrom": 1.877}}, "Zr": {"O": {"number": 5.846, "median_distance_angstrom": 2.061}}}, "spectrum": {"note": "Near and below the gap it includes the defect states that so fast a quench leaves.", "photon_energy_ev": [3.6, 4.1, 4.6, 5.1, 5.6, 6.1, 6.6, 7.1, 7.6], "epsilon_2": [0.0, 0.0, 0.039, 0.324, 1.232, 2.016, 2.55, 2.553, 2.441]}, "notes_on_the_results": {"remarks": ["Cell 4 gave no elastic constants. They came out unstable, which this method's noise can cause.", "HSE06's highest filled and lowest empty levels at Γ, which may be a defect's, lie 4.30, 4.78, 4.43, 4.62 eV apart in the cells. It puts the six levels on each side of the gap 1.17 eV further apart, on average, than r²SCAN does.", "Tauc's line is fitted to the cells' mean r²SCAN spectrum of independent electrons, raised by that much, where α is 30,000 to 200,000 cm⁻¹. α first reaches 10,000 cm⁻¹ at 4.70 eV and 100,000 cm⁻¹ at 5.40 eV.", "The cells' own indices are 1.797, 1.698, 1.779, 1.745, and those cells' mean density is 3.170 g/cm³."]}, "run_times": ["melt and quench on the learned potential PET-MAD-S 1.6, 6 runs (97 to 104 atoms): 5,026 to 5,818 s each on 4 vCPUs (AMD EPYC).", "r²SCAN+rVV10 relaxation in VASP, 6 runs (97 to 104 atoms): 557 to 1,941 s each on 16 vCPUs (AMD EPYC, Intel Xeon).", "r²SCAN response to a field in VASP, 4 runs (97 to 104 atoms): 1,864 to 3,602 s each on 16 vCPUs (AMD EPYC, Intel Xeon).", "r²SCAN response to a field in VASP (again, by damped steps, as the Born charges had missed their sum rule), 2 runs (101 to 104 atoms): 4,448 to 4,746 s each on 16 vCPUs (AMD EPYC).", "r²SCAN+rVV10 force constants in VASP, 4 runs (97 to 104 atoms): 477 to 932 s each on 16 vCPUs (AMD EPYC, Intel Xeon).", "r²SCAN+rVV10 elastic constants in VASP, 5 runs (101 to 104 atoms): 850 to 1,413 s each on 16 vCPUs (AMD EPYC, Intel Xeon).", "HSE06 levels in VASP, 4 runs (97 to 104 atoms): 177 to 315 s each on 16 vCPUs (AMD EPYC, Intel Xeon).", "r²SCAN optical spectrum in VASP, 4 runs (97 to 104 atoms): 668 to 1,045 s each on 16 vCPUs (AMD EPYC).", "r²SCAN+rVV10 elastic constants in VASP, with no result: 825 s on 16 vCPUs (Intel Xeon)."]}